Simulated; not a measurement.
{"formula": "Be2Si2As3P", "space_group": "C2", "property": "surface energy and band edges", "of": {"face": "(1 0 0)", "terminations": ["2 As, with BeSi at 1.34 Å beneath it as cut", "BeSi, with AsP at 1.29 Å beneath it as cut"]}, "method": {"name": "r²SCAN on a slab", "program": "dft"}, "notes": ["The cut breaks 7.2 Be–As (2.25 Å) and 7.2 Si–As (2.35 Å) bonds per nm², for the two new faces together.", "The slab's two sides differ, so its energy and stress are their means, and any pair of numbers is in the order of the terminations.", "The slab is bare and stoichiometric. A learned potential (PET-OMat) chose its cut.", "The remaining notes are on the crystal's structure and ground state.", "The gap in r²SCAN is typically 20 to 30% too narrow, by our tests."], "caution": "Some of these results are doubtful; see the notes after them.", "values": {"mean_surface_energy_J_per_m2": null, "ionisation_energy_eV": null, "electron_affinity_eV": null}, "structure": {"cell": {"a": 11.766, "b": 5.283, "c": 5.275, "beta": 116.52}, "sites": [["Be", "4c", 0.1219, 0, 0.8638], ["Si", "4c", 0.1232, 0.5138, 0.379], ["As", "2a", 0, 0.2419, 0], ["As", "4c", 0.25, 0.2577, 0.7682], ["P", "2b", 0, 0.7697, 0.5]], "relaxed_in": "r²SCAN", "starting_structure": "a calculated one from the Open Quantum Materials Database", "slab": {"atoms": 32, "thickness_A": 21.1, "surface_cell": {"a": 5.28, "b": 5.28, "gamma": 90.0}}}, "ground_state": {"method": "r²SCAN", "program": "dft", "energy_above_hull_meV_per_atom": 4, "magnetic_order": "none"}, "notes_on_the_results": {"notes": ["As cut, the slab has an electric field inside, from a polar cut or from charge that passes between its sides, and it wasn't relaxed. Another termination of this face needn't have one. Such a field tilts a slab's levels, and makes its energy depend on its thickness. So its figures are unreliable, and none is given as a value."], "on_the_method": {"known_error": "None applies, since it gives no value."}}, "run_times": {"this_property": ["The learned potential PET-OMat, first guess at the structure, which DFT may not use (8 atoms): 9 s on 4 vCPUs (AMD EPYC).", "The learned potential PET-OMat, screening and relaxations of candidate slabs, 3 runs (at most 128 atoms): from 50 s (1 face) to 4.5 min (15 faces) on 16 vCPUs (AMD EPYC), summing to 6.8 min.", "r²SCAN single point, 25 runs: from 13 s (24 atoms, 16 k-points, cell with vacuum) to 3.5 min (80 atoms, 54 k-points, cell with vacuum) on 16 vCPUs (AMD EPYC), summing to 20 min.", "r²SCAN single point, 8 runs: from 11 s (8 atoms, 112 k-points) to 38 s (16 atoms, 120 k-points) on 4 vCPUs (AMD EPYC), summing to 2.9 min.", "r²SCAN relaxation in a fixed cell, 8 runs (cell with vacuum): from 13 s (24 atoms, 9 k-points, 5 steps) to 1.9 min (80 atoms, 12 k-points, 6 steps) on 16 vCPUs (AMD EPYC), summing to 5.3 min.", "r²SCAN single point with band energies, 4 runs (cell with vacuum): from 49 s (40 atoms, 25 k-points, bands at 20 k-points) to 2.0 min (80 atoms, 15 k-points, bands at 17 k-points) on 16 vCPUs (AMD EPYC), summing to 5.3 min.", "r²SCAN single point with band energies, 2 runs (8 atoms, bands at 1 k-point): 7 s (48 k-points) and 10 s (5×5×5 k-mesh) on 4 vCPUs (AMD EPYC).", "HSE06 single point with band energies, 2 runs (8 atoms, 5×5×5 k-mesh, bands at 1 k-point): 25 to 43 s each on 16 vCPUs.", "HSE06 single point, 4 runs (cell with vacuum): from 35 s (24 atoms, 9 k-points) to 2.1 min (48 atoms, 8 k-points) on 16 vCPUs (AMD EPYC), summing to 5.0 min.", "Together these used 12 vCPU-hours.", "These runs were for 6 cuts of its faces together."]}}